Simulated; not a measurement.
{"formula": "K2TiF5", "space_group": "Pnma", "property": "electronic permittivity and Born charges", "method": {"name": "HSE06 perturbation theory, with the ions held, on the structure from r²SCAN+U (U = 1.4 eV on Ti), in its magnetic order", "program": "dft", "known_error": "In our tests of HSE06 on 15 magnetic insulators, beside four in which it gave no value or didn't finish, the electronic permittivity was typically 6% from the measured one, and no crystal's mean error was much over 10%, except in two compounds of Eu, whose values were 20 and 51% too high."}, "notes": ["The indices and the reflectance, at normal incidence, hold well below the gap and above the vibrations, and the polarisability is by Clausius and Mossotti's relation. A single permittivity is a mean over directions, and the single index and the reflectance follow from the mean electronic permittivity. The principal indices are listed lowest first, and the birefringence is their spread.", "Tensors have x along a and y in the plane of a and b, and a Born tensor is that of the atom at its site's listed position, with a row for each direction of the field. An element's sites are numbered in the structure's order.", "The structure's stability wasn't tested in HSE06.", "The remaining notes are on the crystal's structure and ground state.", "In our tests on five chlorides and bromides, the gap in r²SCAN with a U was up to 1.5 eV too narrow. We have tested no fluoride, whose gap may be several eV too narrow.", "r²SCAN+U can choose the wrong magnetic order, or give one to a crystal that really has none.", "A U can give moments to a compound with one d electron that really has none, as it does the metal SrVO₃, and VO₂, whose ions really pair."], "caution": "The crystal's structure or ground state is in some doubt; see the notes after the results.", "structure": {"cell": {"a": 5.969, "b": 7.561, "c": 10.755}, "sites": [["K", "4c", 0.0146, 0.25, 0.3598], ["K", "4c", 0.418, 0.25, 0.7963], ["Ti", "4a", 0, 0, 0], ["F", "4c", 0.1253, 0.25, 0.9893], ["F", "8d", 0.1239, 0.5285, 0.8283], ["F", "8d", 0.2175, 0.0668, 0.5692]], "relaxed_in": "r²SCAN+U (U = 1.4 eV on Ti)", "starting_structure": "a calculated one from the Materials Project"}, "values": {"electronic_permittivity": 2.09, "refractive_index": 1.45, "principal_refractive_indices": [1.442, 1.443, 1.453], "birefringence": 0.011, "reflectance_below_the_gap": 0.033, "electronic_polarisability_Å3_per_formula_unit": 7.72, "electronic_permittivity_tensor": [[2.11, 0, 0], [0, 2.08, 0], [0, 0, 2.08]], "born_charges_e": [{"site": "K1", "mean": 1.2, "tensor": [[1.23, 0, 0.04], [0, 1.21, 0], [0.06, 0, 1.17]]}, {"site": "K2", "mean": 1.21, "tensor": [[1.21, 0, -0.01], [0, 1.21, 0], [-0.03, 0, 1.22]]}, {"site": "Ti", "mean": 3.27, "tensor": [[3.46, -0.16, 0.08], [-0.03, 3.17, -0.23], [0.16, -0.17, 3.19]]}, {"site": "F1", "mean": -1.15, "tensor": [[-0.84, 0, 0], [0, -1.95, 0], [-0.02, 0, -0.66]]}, {"site": "F2", "mean": -1.12, "tensor": [[-0.97, -0.03, 0.27], [-0.06, -0.9, 0.07], [0.24, 0.04, -1.5]]}, {"site": "F3", "mean": -1.15, "tensor": [[-1.56, 0.2, 0.34], [0.26, -0.92, -0.14], [0.36, -0.11, -0.96]]}]}, "ground_state": {"method": "r²SCAN+U", "program": "dft", "energy_above_hull_meV_per_atom": 10, "magnetic_order": "ferromagnetic", "kind_of_order_is_decided_in_this_method": false}, "notes_on_the_results": {"notes": ["The remaining notes are on the crystal's structure and ground state.", "The magnetic order is undecided, since the lowest states are too close to rank with confidence."]}, "run_times": {"this_property": ["HSE06 single point (32 atoms, 12 k-points, spin-polarised): 7.1 min on 16 vCPUs (Intel Xeon).", "HSE06 DFPT permittivity and Born charges with their ground state (32 atoms, 12 k-points, further k-points of its own for the field's response, spin-polarised): 8.4 min on 32 vCPUs (Intel Xeon).", "Together these used 6.4 vCPU-hours."]}}